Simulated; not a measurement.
{"formula": "La2Ni2Sn", "space_group": "P4/mbm", "property": "relaxed structure and formation energy", "method": {"name": "r²SCAN", "program": "dft", "known_error": "On alloys and other crystals with few anions or none in our tests, it missed measured formation enthalpies by 0.05 eV per atom and volumes by 1.5% on average. Its competing phases and elements may have used any of our builds. Put on one zero, their energies agreed within 0.13 meV per atom in nine of ten, but about one magnetic run in fifty ended in another state."}, "notes": ["A learned potential took the relaxation's first steps, and DFT finished it. No distortion of lower symmetry was looked for, except any that an order of spins or orbitals brings, so the crystal may be unstable against one.", "The values with spin–orbit coupling rest on a further run, with no atom moved. All the others leave it out.", "The hull is built from a list of measured and predicted phases of these elements, in the same method. Most of those were relaxed by a learned potential and then loosely by DFT, which in a few left the potential's cell as it was.", "In our tests the cohesive energies of 22 transition metals missed by 0.4 eV per atom on average, and a compound carries its elements' errors in proportion.", "The states at the Fermi level are averaged over about 0.1 eV.", "The formation energy is relative to double hcp La, ferromagnetic fcc Ni and grey Sn.", "r²SCAN puts grey tin, the reference for Sn, about 0.1 eV per atom too far below white tin, the metal (against the real difference in Mehl et al., arXiv:2010.07168). So a metal's formation energy can be about 0.1 eV too high for each Sn atom, as our fit to measured intermetallics also finds, with a wide scatter. That changes its energy above the hull only where elemental Sn is a competing phase."], "structure": {"cell": {"a": 7.553, "c": 3.937}, "sites": [["La", "4g", 0.1802, 0.6802, 0], ["Ni", "4h", 0.3831, 0.8831, 0.5], ["Sn", "2b", 0, 0, 0.5]], "relaxed_in": "r²SCAN", "before_relaxation": {"source": "a calculated one from the Open Quantum Materials Database", "space_group": "P4/mbm", "cell": {"a": 7.566, "c": 3.933}, "sites": [["La", "4g", 0.1795, 0.6795, 0], ["Ni", "4h", 0.3808, 0.8808, 0.5], ["Sn", "2b", 0, 0, 0.5]]}}, "values": {"formation_energy_eV_per_atom": -0.507, "energy_above_hull_meV_per_atom": 68, "cohesive_energy_eV_per_atom": 4.59, "band_gap_eV": 0.0, "states_at_fermi_level_per_eV_per_atom": 0.61, "unenhanced_sommerfeld_coefficient_mJ_per_K2_per_mol_of_atoms": 1.44, "density_g_per_cm3": 7.6, "volume_Å3_per_atom": 22.46, "magnetic_order": "none", "formation_energy_with_spin_orbit_eV_per_atom": -0.51, "band_gap_with_spin_orbit_eV": 0.0, "states_at_fermi_level_with_spin_orbit_per_eV_per_atom": 0.62, "dimensions_of_bonding": 3, "is_polar": false, "nearest_neighbours_Å": {"Ni–Ni": 2.5, "La–Ni": 2.93, "Ni–Sn": 3.03}, "neighbours": {"La": "6 Ni (2 at 2.93 and 4 at 3.02 Å), 4 Sn at 3.40 Å and 7 La (1 at 3.85, 4 at 3.92 and 2 at 3.94 Å)", "Ni": "1 Ni at 2.50 Å, 6 La (2 at 2.93 and 4 at 3.02 Å) and 2 Sn at 3.03 Å", "Sn": "4 Ni at 3.03 Å and 8 La at 3.40 Å [distorted cuboctahedron]"}, "shortest_distances_of_other_pairs_Å": {"Sn–Sn": 3.94}, "lowest_mixture_of_other_formulas": [{"formula": "La4Sn3", "space_group": "I-43d", "share_of_atoms": 0.467, "formation_energy_eV_per_atom": -0.931, "structure_is_by_analogy": true}, {"formula": "La2Ni7", "space_group": "P6_3/mmc", "share_of_atoms": 0.353, "formation_energy_eV_per_atom": -0.257, "structure_is_from": "the Materials Project"}, {"formula": "La7Ni16", "space_group": "I-42m", "share_of_atoms": 0.18, "formation_energy_eV_per_atom": -0.278, "structure_is_from": "the Materials Project"}], "energy_above_that_mixture_meV_per_atom": 68}, "notes_on_the_results": {"notes": ["Another structure of this formula, one built by analogy with a form of Pr₂Ni₂Sn, in space group Immm, lies 22 meV per atom below the crystal. That structure has a formation energy of −0.529 eV per atom and 22.2 Å³ per atom, and is listed with 5 atoms in its primitive cell. On its own mesh of k-points, that structure's gap is zero in r²SCAN.", "The relaxed crystal is itself among the listed phases, one built by analogy with a form of Tb₂Ni₂Sn.", "No lower state came from starting with parallel or opposed spins."]}, "run_times": {"relaxation_and_ground_state": ["The learned potential PET-OMat, first guess at the structure, which DFT may not use (10 atoms): 14 s on 4 vCPUs (AMD EPYC).", "r²SCAN single point, 9 runs (10 atoms): from 11 s (160 k-points, light settings) to 41 s (160 k-points, spin-polarised, light settings) on 4 vCPUs (AMD EPYC), summing to 3.4 min.", "r²SCAN single point, 3 runs (20 atoms, 96 k-points, spin-polarised, light settings): 13 to 16 s each on 16 vCPUs (AMD EPYC), summing to 43 s.", "r²SCAN relaxation (10 atoms, 180 k-points, 6 steps): 13 s on 16 vCPUs (AMD EPYC).", "r²SCAN single point with band energies (10 atoms, 192 k-points, bands at 119 k-points): 12 s on 16 vCPUs (AMD EPYC).", "r²SCAN single point with density of states (10 atoms, 108 k-points, 864-point k-mesh for the density of states): 27 s on 4 vCPUs (AMD EPYC).", "r²SCAN+SOC single point with density of states (10 atoms, 108 k-points, 864-point k-mesh for the density of states): 49 s on 16 vCPUs (AMD EPYC).", "Together these used 48 vCPU-minutes."]}}